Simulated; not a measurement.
{"formula": "MnNb3Se6", "space_group": "P6_322", "property": "surface energy and work function", "of": {"face": "(1 0 -1 1)", "terminations": ["Se, with Nb at 0.59 Å and Se at 0.76 Å beneath it as cut", "Se, with Nb at 0.59 Å and Se at 0.81 Å beneath it as cut"]}, "method": {"name": "r²SCAN on a slab", "program": "dft", "known_error": "In our r²SCAN tests on four faces of Fe and Ni, work functions were 0.25 to 1.0 eV too low, and Fe's mean surface energy matched measurement; other magnets' are untested."}, "notes": ["The slab was started in the crystal's magnetic order, and no other was tried at the face.", "The surface stress is rough: in our test on one face of a metal, it went from 0.8 to 1.9 N/m with the mesh and the thickness.", "The moments are sizes, for each element's outermost atoms, however deep those lie. Each is within a sphere whose radius is about 0.4 of its atom's shortest bond, so a change in that bond at the face changes the value by that alone.", "The cut isn't flat, but goes round some atoms.", "The slab's two sides differ, so its energy and stress are their means, and any pair of numbers is in the order of the terminations.", "The slab is bare and stoichiometric. A learned potential (PET-OMat) chose its cut and starting positions, from which r²SCAN relaxed it, with its middle held. A reconstruction may have been missed, and no other thickness was tried.", "The remaining notes are on the crystal's structure and ground state.", "Without a U, r²SCAN can turn an insulating sulfide or selenide with moments into a metal, as r²SCAN did GaV₄S₈ in our tests, though most such metals had no gap in HSE06 either.", "r²SCAN can give a metal moments that are too large, or that the real one lacks, and can choose the wrong order."], "values": {"mean_surface_energy_J_per_m2": 1.07, "work_function_eV": [4.56, 4.58], "mean_tensile_surface_stress_averaged_over_directions_N_per_m": 0.2, "outer_atoms_move_out_from_slab_middle_A": [{"Se": 0.07}, {"Se": 0.08}], "moment_within_spheres_of_topmost_atoms_μB": [{"Mn": 4.17}, {"Mn": 4.16}], "their_moment_within_spheres_in_the_crystal_μB": [{"Mn": 4.22}, {"Mn": 4.22}]}, "structure": {"cell": {"a": 6.076, "c": 13.158}, "sites": [["Mn", "2c", "1/3", "2/3", 0.25], ["Nb", "2a", 0, 0, 0], ["Nb", "4f", "1/3", "2/3", 0.0008], ["Se", "12i", 0.006, 0.3337, 0.8744]], "relaxed_in": "r²SCAN", "starting_structure": "a calculated one from the Materials Cloud three-dimensional crystals database, as copied in the data set Massive Atomic Diversity", "slab": {"atoms": 60, "thickness_A": 14.7, "surface_cell": {"a": 6.08, "b": 14.49, "gamma": 77.9}}}, "ground_state": {"method": "r²SCAN", "program": "dft", "energy_above_hull_meV_per_atom": 0, "magnetic_order": "ferromagnetic"}, "notes_on_the_results": {"notes": ["The cut breaks 9.3 Nb–Nb (3.51 Å), 9.3 Nb–Se (2.60 to 2.64 Å) and 3.5 Mn–Se (2.63 Å) bonds per nm², for the two new faces together.", "Another cut of this face gives 1.07 J/m², as the mean of its two sides."]}, "run_times": {"this_property": ["The learned potential PET-OMat, first guess at the structure, which DFT may not use (20 atoms): 9 s on 4 vCPUs (Intel Xeon).", "The learned potential PET-OMat, screening and relaxations of candidate slabs, 3 runs (at most 96 atoms): from 39 s (1 face) to 1.9 min (9 faces) on 16 vCPUs, summing to 3.5 min.", "r²SCAN relaxation in a fixed cell, 6 runs (spin-polarised, cell with vacuum): from 3.1 min (20 atoms, 36 k-points, 4 steps) to 16 min (60 atoms, 18 k-points, 7 steps) on 16 vCPUs, summing to 43 min.", "r²SCAN single point, 10 runs (spin-polarised): from 2.1 min (20 atoms, 405 k-points) to 9.7 min (60 atoms, 36 k-points, cell with vacuum) on 16 vCPUs (Intel Xeon), summing to 55 min.", "Together these used 27 vCPU-hours.", "These runs were for 6 cuts of its faces together."]}}